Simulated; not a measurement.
{"formula": "Cu2Al2Se3S", "space_group": "C2", "property": "point defect", "of": {"defect": "Mg on Cu's site"}, "method": {"name": "r²SCAN supercell at one k-point, searched from several starting structures in PBEsol, corrected for its size, and set against HSE06's band edges", "program": "VASP 6.6.1, with our DFT code for the band edges and the permittivity, and pydefect 0.10.1 for the correction", "known_error": "Twenty donors' levels were 0.15 eV from measured ones on average, but the seven deeper than 0.1 eV were 0.4 off and the worst 1.4; formation energies were 0.5 eV off for Schottky and Frenkel pairs, nearly all in halides, and a like calculation of neutral oxygen vacancies was 0.8 eV off."}, "notes": ["Charges from +1 to −1 were calculated, in a supercell of 48 atoms whose images lie 10.3 Å apart. There, at one mean-value k-point, away from Γ, VASP relaxed nine defect structures with PBEsol, and then, with r²SCAN, the best at each charge that the defect held. A relaxation stops, often at its first step in the second functional, once it is predicted to gain under 4 meV more in the first or 8 meV in the second, and that gain is counted. One that runs out of steps may have up to 50 meV left. The size correction (after Kumagai and Oba) uses a static permittivity of 8.5 to 8.9 by axis.", "This Mg has its usual valence at a charge of +1, so at −1 the last electrons may be trapped on the host's atoms beside it, or lie in its own 3s shell. Only the nearest neighbours are listed, so longer bonds may be left out. HSE06 often makes so wide a gap too narrow, by a few tenths of an eV or, in the widest, by over 2 eV, so levels may lie further from one edge or both than is given, and one just inside the true gap may be missed. The edges' error also passes into the formation energies of charged states, and of those with a shallow or localised carrier.", "The remaining notes are on the crystal's structure and ground state.", "r²SCAN puts Cu's and Ag's filled d levels too high, so such a compound's gap is typically 0.6 to 1.1 eV too narrow, and can close."], "structure": {"cell": {"a": 12.183, "b": 5.52, "c": 5.516, "beta": 116.53}, "sites": [["Cu", "4c", 0.1179, 0, 0.8519], ["Al", "4c", 0.1227, 0.4793, 0.3787], ["Se", "2a", 0, 0.7332, 0], ["Se", "4c", 0.2502, 0.7341, 0.7502], ["S", "2b", 0, 0.2471, 0.5]], "relaxed_in": "r²SCAN", "starting_structure": "a calculated one from the Open Quantum Materials Database"}, "values": {"host_band_gap_eV": 2.46, "stable_charges": [1, -1], "transition_levels": [{"charges": "+1/-1", "above_valence_band_eV": 2.32, "below_conduction_band_eV": 0.14}], "formation_energy_with_fermi_level_at_valence_band_top_eV": {"+1": -0.44, "-1": 4.21}, "formation_energy_with_fermi_level_in_mid_gap_eV": 0.79, "growth_for_these_energies": {"favours_the_defect": "most", "chemical_potentials_from_elements_at_0_K_eV": {"Mg": -2.15, "Cu": 0.0}, "in_equilibrium_with": ["elemental Cu", "solid CuAlS₂ from the Materials Project", "solid MgAl₂Se₄ (structure by analogy)"]}}, "ground_state": {"method": "r²SCAN", "program": "our DFT code", "energy_above_hull_meV_per_atom": 4, "magnetic_order": "none"}, "notes_on_the_results": {"notes": ["Aligned by the mean electrostatic potential, HSE06's valence-band top lies 0.73 eV below r²SCAN's, and its conduction-band bottom 0.06 eV above r²SCAN's, whose gap is 1.68 eV with the supercell's settings. Unless it is said below, a deep level stays put while those edges move, so its depth changes by that edge's shift.", "The level (+1/−1) takes more than one electron at once (negative U), and there the charge 0 lies 0.10 eV higher by a hydrogen-like estimate.", "At a charge of +1, it has 1 S at 2.43 Å and 3 Se at 2.52 Å, where Cu had 1 S at 2.28 Å and 3 Se at 2.43 Å. At a charge of −1, it has 3 Se at 2.52 to 2.55 Å, 1 S at 2.61 Å and 1 Cu at 2.67 Å, where Cu had 1 S at 2.28 Å and 3 Se at 2.43 Å, and lies 0.4 Å off the site, and one Cu atom has moved 1.3 Å towards the defect's site.", "These energies put the crystal 4 meV per atom above its competing phases of other formulas, which is within the functional's error, so it is taken as level with them, which narrows the chemical potentials' range or fixes them.", "With the Fermi level less than 0.44 eV above the valence-band top its energy is below zero, so it would form until it had pushed the Fermi level back."]}, "run_times": {"this_property": ["Our DFT code, r²SCAN single point (8 atoms, 60 k-points): 9 s on 4 vCPUs (Intel Xeon).", "Our DFT code, HSE06 single point with band energies (8 atoms, 60 k-points, bands at 2 k-points): 64 s on 16 vCPUs (AMD EPYC).", "Our DFT code, r²SCAN single point with band energies (8 atoms, 135 k-points, bands at 4 k-points): 18 s on 4 vCPUs (Intel Xeon 6975P-C).", "Our DFT code, r²SCAN DFPT Γ-point phonons, permittivity and Born charges with their ground state (8 atoms, 96 k-points, further k-points of its own for the field's response): 1.9 min on 4 vCPUs (AMD EPYC 9R45).", "pydefect, finite-size charge corrections, 8 runs: 2 s each on 4 vCPUs (AMD EPYC), summing to 16 s.", "Its runs, timed or not, include those on the perfect crystal, and any on an element, but not those behind its hull of competing phases."]}}